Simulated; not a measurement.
{"formula": "Np2Ti2O5S2", "space_group": "I4/mmm", "property": "orbital make-up of the electronic states", "method": {"name": "r²SCAN, with Löwdin's projections of the states", "program": "our DFT code", "known_error": "In our tests on 61 crystals, our DFT code and VASP agreed within 0.05 eV on a centre and 1 point on a share nine times in ten, but another choice of orbitals often changes a share by 10 to 60% of itself, and typically moves a centre by 0.1 eV, or by 0.3 for an early metal's d and 0.7 for a metal's p."}, "notes": ["Our DFT code projects the states on free atoms' orbitals, made orthogonal by Löwdin's method, and our own script averages over energy, so counts and shares are approximate.", "A shell's centre is the mean energy of the middle 80% of its filled states, over all its element's atoms, and its marks are the means around their 10% and 90% points. Its count includes its share of the bonds, so a formally empty shell has one too.", "What a shell has below the lowest energy that is counted, as in the 2s bands of N, O and F, is left out, so its count can be short.", "Energies are from the valence-band top, and states are counted down to −12 eV. A shell may have gaps between its marks, so its centre is a mean and needn't be a level. Weight in a distant band can pull a mark far out, and the centre too.", "In reality the 5f states of Np are much changed by spin–orbit coupling and by correlation, which are left out, so their figures are only a rough guide.", "The shares of the highest filled and the lowest empty state are means over any states that are degenerate with them. Those within 0.3 eV can differ, since a flatter band nearby can outweigh that state.", "The rest of the states lies in shells that aren't named, such as most elements' outer s, or in no orbital, as between the atoms. Most metals' empty p shells aren't projected on, so their neighbours' counts and shares take in part of that weight.", "The d shell of Np is wide enough to take in part of the neighbours' states, so its weight in the filled states can be too high.", "The remaining notes are on the crystal's structure and ground state.", "A partly filled 5f shell has several states in r²SCAN, and a calculation can end in one that is up to 0.1 eV per atom above the lowest, with another gap and another ranking of the magnetic orders.", "The ground state's moments on neptunium are the spins alone, without the orbital moments that spin–orbit coupling brings. The real moments on neptunium, and their order, may be quite different, or they may vanish.", "r²SCAN puts the filled 5f levels of neptunium too high and the empty ones too low, so the real gap may be much wider than r²SCAN's, as it was by 1.5 to 2 eV in our tests of three dioxides.", "r²SCAN can choose the wrong magnetic order, or give one to a crystal that really has none."], "caution": "The crystal's structure or ground state is in some doubt; see the notes after the results.", "structure": {"cell": {"a": 3.854, "c": 23.021}, "sites": [["Np", "4e", 0, 0, 0.335], ["Ti", "4e", 0, 0, 0.0781], ["O", "2a", 0, 0, 0], ["O", "8g", 0, 0.5, 0.0975], ["S", "4e", 0, 0, 0.204]], "relaxed_in": "r²SCAN", "starting_structure": "a calculated one from the Alexandria database"}, "values": {"filled_shells": {"Np 6d": {"electrons_per_atom": 1.4, "centre_eV": -4.53, "lower_mark_eV": -6.5, "upper_mark_eV": -2.1}, "Np 5f": {"electrons_per_atom": 4.1, "centre_eV": -0.47, "lower_mark_eV": -2.6, "upper_mark_eV": -0.1}, "Ti 3d": {"electrons_per_atom": 2.0, "centre_eV": -5.86, "lower_mark_eV": -6.8, "upper_mark_eV": -2.5}, "O 2p": {"electrons_per_atom": 4.8, "centre_eV": -5.35, "lower_mark_eV": -6.8, "upper_mark_eV": -3.6}, "S 3p": {"electrons_per_atom": 4.5, "centre_eV": -3.25, "lower_mark_eV": -5.1, "upper_mark_eV": -2.2}}, "shares_within_0.3_eV_of_the_valence_band_top_percent": {"Np 5f": 86, "Ti 3d": 4, "S 3p": 4, "Np 6d": 3, "O 2p": 2, "the rest": 1}, "shares_within_0.3_eV_of_the_conduction_band_bottom_percent": {"Ti 3d": 66, "Np 5f": 25, "Np 6d": 4, "O 2p": 3, "S 3p": 2, "the rest": 1}, "shares_of_the_highest_filled_state_percent": {"Np 5f": 84, "S 3p": 8, "Np 6d": 5, "O 2p": 2, "the rest": 1}, "shares_of_the_lowest_empty_state_percent": {"Ti 3d": 95, "Np 6d": 2, "Np 5f": 2}, "other_spins_edge_below_the_valence_band_top_eV": 1.67, "other_spins_edge_above_the_conduction_band_bottom_eV": 0.01, "top_and_bottom_have_opposite_spins": true}, "ground_state": {"method": "r²SCAN", "program": "our DFT code", "energy_above_hull_meV_per_atom": 0, "magnetic_order": "ferromagnetic", "kind_of_order_is_decided_in_this_method": false}, "notes_on_the_results": {"notes": ["The remaining notes are on the crystal's structure and ground state.", "The magnetic order is undecided, since the lowest states are too close to rank with confidence.", "A distortion to a lower symmetry strains the crystal by up to 0.6% and shifts atoms by up to 0.03 Å, which is averaged out in the structure that is given."]}, "run_times": {"this_property": ["Our DFT code, r²SCAN single point with density of states (22 atoms, 405 k-points, 1,800-point k-mesh for the density of states, spin-polarised): 14 min on 16 vCPUs (Intel Xeon)."]}}